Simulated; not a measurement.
{"material": "amorphous Ge₄₄S₅₆", "family": "infrared chalcogenide glasses", "design": {"base": "S", "second": "Ge", "second_percent": 44, "third": null, "third_percent": 0, "fourth": null, "fourth_percent": 0}, "nominal_atomic_percent": {"Ge": 44.0, "S": 56.0}, "method": "One cell of this glass, which learned potentials quenched from the melt and DFT then relaxed. One cell's values scatter about the glass's. The melts were cooled under a load, which was chosen to bring six trial glasses near their measured densities. So fast a quench leaves more disorder than a real glass has, and the composition may really crystallise or unmix. VASP then calculated the cells in r²SCAN+rVV10 at one k-point, without spin. A cell counts as relaxed if no force is over 0.15 eV/Å. A learned potential proposes how the ions follow a strain or a field, and directions in which it slides are pinned. That can leave one cell's modulus a fifth too high. The moduli are Voigt's averages, an upper bound. Neighbours are counted within 0.4 Å of the sum of their covalent radii but not across four-membered rings, and their means are over the atoms. The mean bond length averages each kind of bond's median. The formation energy is from the elements' crystals and molecules, whose runs had their own cutoff and k-meshes, with no correction. The electrons' responses are plain r²SCAN's. The spectrum is of independent electrons on a finer mesh, with the empty bands raised by HSE06's shift. Tauc's line is fitted where α is 100,000 to 400,000 per cm. The index is at 1550 nm, from that spectrum alone. The index leaves out the defects' absorption, below the Tauc gap or under 0.25 eV in r²SCAN. A nearly gapless cell's index can be a fifth from the others'.", "check_against_measurements": {"summary": "Against measurements on chalcogenide films and glasses, this method's mean error, and its root-mean-square error in a change, were: density 3% low and 4% (32 cases, and 1 with no value); Young's modulus 14% low and 20% (32 cases); index 7% high and 11% (18 cases); dielectric constant κ 4% high and 24% (8 cases, and 2 with no value); Tauc gap 22% low and 29% (27 cases). Over amorphous materials of all sorts, they were 1% high and 2% for 50 bond lengths, and 1% high and 13% for 53 coordination numbers. Between like materials the Tauc gap did no better than predicting no change. There were too few cases to judge dielectric constant κ. No formation energy or thermal conductivity was compared.", "properties": {"density": {"bar": "met", "least_change_taken_as_resolved": "10%"}, "Young's modulus": {"bar": "missed, with an error in a change of 20%, against a bar of 13% and 44% for predicting no change", "least_change_taken_as_resolved": "22%"}, "refractive index": {"bar": "missed, with an error in a change of 11%, against a bar of 3.5% and 22% for predicting no change", "least_change_taken_as_resolved": "13%"}, "mean bond length": {"bar": "missed, with an error in a change of 2.7% among films, against a bar of 2% and 22% for predicting no change", "least_change_taken_as_resolved": "4%"}, "mean coordination number": {"bar": "missed, with an error in a change of 13% (15% among films), against a bar of 10% and 69% for predicting no change", "least_change_taken_as_resolved": "17%"}}, "failed": {"Tauc gap, between like materials": "an error in a change of 29%, against a bar of 9% and 24% for predicting no change"}}, "atoms_in_the_cell": {"Ge": 44, "S": 56}, "density_g_per_cm3": 3.297, "youngs_modulus_gpa": 24.905, "mean_coordination": 2.8, "mean_bond_length_angstrom": 2.333, "formation_energy_ev_per_atom": -0.193, "bulk_modulus_gpa": 18.158, "shear_modulus_gpa": 9.794, "failures": [], "structure_from_the_learned_potential": {"cubic_cell_side_angstrom": 13.573, "positions_angstrom": {"Ge": [[10.875, 1.405, 13.456], [11.809, 11.792, 11.069], [4.641, 3.659, 7.969], [12.761, 10.443, 7.836], [5.614, 12.265, 10.783], [9.456, 3.38, 2.708], [11.014, 4.224, 11.243], [2.239, 12.602, 0.646], [11.176, 4.128, 5.601], [12.345, 6.912, 9.158], [1.452, 5.05, 9.825], [1.448, 12.44, 5.62], [2.749, 11.076, 8.446], [11.521, 10.215, 5.519], [3.714, 1.98, 10.255], [7.521, 7.708, 12.111], [2.219, 9.472, 1.974], [11.295, 13.523, 7.552], [12.788, 5.028, 0.145], [9.222, 12.463, 2.353], [7.666, 9.2, 2.006], [7.581, 7.964, 8.665], [0.544, 8.462, 4.886], [3.874, 4.338, 3.653], [10.486, 10.218, 13.567], [7.734, 13.233, 8.305], [6.635, 10.805, 7.073], [4.76, 9.467, 0.192], [1.726, 7.624, 6.966], [4.75, 12.004, 0.918], [7.833, 4.937, 6.611], [0.038, 2.702, 2.899], [4.066, 7.379, 5.918], [4.563, 6.108, 8.049], [8.846, 4.663, 0.023], [0.127, 1.007, 9.249], [8.732, 1.119, 5.06], [2.309, 2.352, 0.124], [6.617, 2.336, 4.047], [7.645, 8.161, 5.219], [1.935, 8.493, 11.094], [0.115, 10.338, 12.159], [11.885, 6.333, 3.11], [3.62, 0.988, 3.126]], "S": [[6.554, 6.244, 5.1], [0.393, 5.9, 7.676], [8.974, 8.431, 0.288], [5.757, 8.155, 1.845], [13.155, 4.636, 4.256], [10.57, 5.938, 12.623], [12.952, 3.443, 11.945], [0.296, 6.763, 11.173], [3.021, 3.42, 11.881], [0.595, 12.279, 8.195], [12.666, 1.748, 7.331], [12.081, 8.888, 12.886], [11.492, 0.246, 10.011], [2.033, 13.037, 2.947], [1.063, 9.172, 8.548], [9.077, 8.528, 3.565], [5.856, 9.085, 11.808], [3.456, 13.426, 10.516], [6.327, 9.955, 5.055], [9.168, 12.518, 4.584], [9.791, 11.733, 12.154], [8.962, 0.811, 1.308], [3.465, 6.364, 9.982], [10.977, 11.122, 1.977], [6.992, 5.645, 12.505], [7.502, 0.132, 10.384], [5.781, 9.267, 8.479], [6.27, 3.094, 6.419], [5.553, 0.297, 3.948], [7.394, 11.339, 1.666], [0.066, 10.693, 4.494], [2.934, 5.402, 5.382], [0.568, 11.012, 0.772], [11.973, 7.789, 5.189], [2.856, 8.189, 0.07], [5.774, 12.836, 7.27], [3.109, 10.974, 6.17], [4.212, 1.743, 1.11], [5.701, 2.846, 9.772], [5.992, 12.964, 12.9], [9.369, 2.83, 12.033], [1.42, 3.987, 1.38], [8.682, 11.253, 7.81], [11.511, 3.253, 1.395], [0.905, 0.678, 13.35], [9.116, 1.237, 7.377], [1.095, 7.67, 2.874], [11.101, 4.821, 9.161], [2.726, 2.54, 8.261], [11.358, 10.221, 9.523], [8.909, 8.195, 10.418], [6.811, 5.862, 8.745], [9.037, 8.077, 6.974], [9.867, 5.366, 3.979], [10.706, 2.045, 4.398], [2.715, 2.499, 4.46]]}}, "structure_relaxed_by_dft": {"cubic_cell_side_angstrom": 13.597, "positions_angstrom": {"Ge": [[10.907, 1.437, 13.511], [11.823, 11.847, 11.09], [4.636, 3.672, 7.956], [12.789, 10.433, 7.865], [5.627, 12.256, 10.871], [9.507, 3.37, 2.724], [11.012, 4.232, 11.289], [2.275, 12.629, 0.617], [11.267, 4.107, 5.631], [12.322, 6.886, 9.133], [1.318, 4.903, 9.782], [1.432, 12.491, 5.677], [2.721, 11.096, 8.534], [11.508, 10.198, 5.537], [3.648, 1.977, 10.243], [7.594, 7.749, 12.154], [2.234, 9.453, 1.966], [11.311, 13.561, 7.535], [12.85, 5.079, 0.151], [9.3, 12.46, 2.348], [7.744, 9.216, 2.009], [7.597, 7.969, 8.703], [0.543, 8.487, 4.897], [3.849, 4.38, 3.604], [10.559, 10.232, 13.564], [7.741, 13.248, 8.318], [6.643, 10.828, 7.071], [4.783, 9.507, 0.212], [1.733, 7.591, 6.962], [4.795, 12.045, 0.986], [7.837, 4.979, 6.648], [0.068, 2.739, 2.907], [4.119, 7.4, 5.92], [4.555, 6.124, 8.066], [8.886, 4.736, 0.082], [0.078, 1.056, 9.285], [8.746, 1.102, 5.018], [2.29, 2.364, 0.112], [6.598, 2.38, 4.036], [7.668, 8.203, 5.225], [1.954, 8.316, 10.903], [0.206, 10.42, 12.106], [11.808, 6.391, 3.171], [3.61, 0.984, 3.12]], "S": [[6.542, 6.299, 5.099], [0.352, 5.858, 7.633], [9.08, 8.414, 0.31], [5.823, 8.19, 1.856], [13.195, 4.679, 4.239], [10.606, 5.979, 12.624], [12.963, 3.452, 11.992], [0.23, 6.703, 11.134], [2.987, 3.436, 11.888], [0.561, 12.288, 8.201], [12.676, 1.788, 7.354], [12.17, 8.946, 12.823], [11.473, 0.274, 9.998], [2.064, 13.016, 2.95], [1.043, 9.12, 8.592], [9.147, 8.56, 3.6], [5.968, 9.179, 11.866], [3.406, 13.44, 10.467], [6.358, 10.011, 5.032], [9.218, 12.506, 4.578], [9.788, 11.76, 12.188], [9.026, 0.837, 1.395], [3.365, 6.275, 9.996], [11.049, 11.111, 1.973], [7.019, 5.695, 12.58], [7.536, 0.081, 10.412], [5.787, 9.257, 8.467], [6.29, 3.114, 6.433], [5.557, 0.326, 3.988], [7.515, 11.353, 1.548], [0.036, 10.727, 4.519], [3.005, 5.382, 5.44], [0.629, 10.999, 0.729], [11.986, 7.778, 5.283], [2.945, 8.159, 0.122], [5.765, 12.849, 7.304], [3.112, 11.025, 6.26], [4.204, 1.75, 1.101], [5.649, 2.839, 9.787], [5.958, 13.088, 12.957], [9.372, 2.86, 12.112], [1.414, 4.028, 1.343], [8.694, 11.264, 7.791], [11.541, 3.317, 1.421], [0.87, 0.695, 13.427], [9.091, 1.233, 7.344], [1.015, 7.687, 2.861], [11.073, 4.767, 9.183], [2.677, 2.606, 8.243], [11.351, 10.27, 9.536], [8.964, 8.2, 10.432], [6.808, 5.867, 8.813], [9.05, 8.076, 6.999], [9.842, 5.338, 4.081], [10.766, 2.012, 4.431], [2.687, 2.533, 4.413]]}}, "run_times": ["melt and quench on a learned NEP in LAMMPS, and an anneal on PET-MAD-S 1.6, 6 runs (100 atoms): 824 to 1,385 s each on 4 vCPUs (AMD EPYC, Intel Xeon).", "r²SCAN+rVV10 relaxation in VASP, 6 runs (100 atoms): 644 to 1,295 s each on 16 vCPUs (AMD EPYC).", "r²SCAN response to a field in VASP, 4 runs (100 atoms): 973 to 3,380 s each on 16 vCPUs (AMD EPYC, Intel Xeon).", "r²SCAN+rVV10 force constants in VASP, 4 runs (100 atoms): 500 to 711 s each on 16 vCPUs (AMD EPYC, Intel Xeon).", "r²SCAN+rVV10 elastic constants in VASP, 6 runs (100 atoms): 624 to 1,193 s each on 16 vCPUs (AMD EPYC, Intel Xeon).", "HSE06 levels in VASP, 4 runs (100 atoms): 107 to 169 s each on 16 vCPUs (AMD EPYC, Intel Xeon).", "r²SCAN optical spectrum in VASP, 4 runs (100 atoms): 321 to 761 s each on 16 vCPUs (AMD EPYC, Intel Xeon)."]}